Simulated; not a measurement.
{"formula": "BaBi2O4", "space_group": "C2/m", "property": "point defect", "of": {"defect": "Pb on Bi's site", "site": ["Bi", "4i", 0.0993, 0, 0.8142]}, "method": {"name": "HSE06 supercell at one k-point, with the atoms held where r²SCAN+rVV10 left them after a search in PBEsol, and corrected for its size", "program": "VASP 6.6.1, with our DFT code for the band gap and the permittivities, and pydefect 0.10.1 for the correction", "known_error": "Only two deep acceptors' levels were checked, which were 0.06 and 0.13 eV deeper than measured; it binds localised holes less deeply than our study in r²SCAN, by up to 2 eV in the widest gaps."}, "notes": ["Spin–orbit coupling is left out, and could move a level in the 6p shell of Pb by half an eV or more, though hardly one in its 6s shell.", "Only the nearest neighbours are listed, so longer bonds may be left out.", "The remaining notes are on the crystal's structure and ground state.", "Without spin–orbit coupling, a wide gap in r²SCAN+rVV10 of an oxide of Bi is typically within about 10% of the measured edge of absorption.", "With spin–orbit coupling a gap in r²SCAN+rVV10 is usually too narrow, so it needn't be nearer the real one than the gap without."], "caution": "Some of these results are doubtful; see the notes after them.", "structure": {"cell": {"a": 19.614, "b": 4.425, "c": 6.076, "beta": 91.65}, "sites": [["Ba", "4i", 0.232, 0, 0.2672], ["Bi", "4i", 0.0993, 0, 0.8142], ["Bi", "4i", 0.4296, 0, 0.736], ["O", "4i", 0.0843, 0, 0.165], ["O", "4i", 0.2022, 0, 0.8403], ["O", "4i", 0.3367, 0, 0.5785], ["O", "4i", 0.4033, 0, 0.0739]], "relaxed_in": "r²SCAN+rVV10", "starting_structure": "a calculated one, made by putting other elements into a structure from the Materials Project or the Crystallography Open Database and relaxing it with the learned potential PET-OMat"}, "values": {"host_band_gap_eV": 3.72, "stable_charges": [1, 0, -1], "transition_levels": [{"charges": "+1/0", "above_valence_band_eV": 0.74, "below_conduction_band_eV": 2.98}, {"charges": "0/-1", "above_valence_band_eV": 0.95, "below_conduction_band_eV": 2.77}]}, "ground_state": {"method": "r²SCAN+rVV10", "program": "our DFT code", "energy_above_hull_meV_per_atom": 0, "magnetic_order": "none"}, "notes_on_the_results": {"notes": ["Charges from +1 to −1 were calculated, in a supercell of 56 atoms whose images lie 10.7 Å apart. There, at one mean-value k-point, away from Γ, VASP relaxed nine defect structures with PBEsol, and then, with r²SCAN+rVV10, the best at each charge that the defect held. A relaxation stops, often at its first step in the second functional, once it is predicted to gain under 4 meV more in the first or 8 meV in the second, and that gain is counted. One that runs out of steps may have up to 50 meV left. The size correction (after Kumagai and Oba) uses a static permittivity of 9 to 38 by axis. Of two sites it is on the one that is lowest at a charge of −1, by 0.01 eV in PBEsol. Its other charges were started only there, and on another site its levels may differ.", "VASP then ran HSE06 on four of the defect's structures and on the perfect cell, with the atoms held. Those are the states that were stable in r²SCAN or might become so, and the hybrid hasn't tested any other charge. The valence-band top is the perfect cell's highest level, moved by r²SCAN's step from its k-point to the true top, and the gap of 3.7 eV is HSE06's by our DFT code. These values leave out spin–orbit coupling, which narrows the ground state's gap by 0.16 eV.", "As the Fermi level rises through the gap, the defect's charge goes from +1 to 0, then −1. (+1/0) lies 0.74 eV above the valence-band top and 2.98 eV below the conduction-band bottom. (0/−1) lies 0.95 eV above the valence-band top and 2.77 eV below the conduction-band bottom.", "Counting from the valence-band top, the study from r²SCAN+rVV10's energies, in the same gap, has (+1/0) unsettled at 0.65 eV; (0/−1) at 1.04 eV. That study's energy at a charge of 0 isn't plain r²SCAN's, whose self-interaction tends to spread a carrier. The trapped hole's energy is taken from its orbital, as calculated in the same structure without that carrier.", "At a charge of −1, it has 4 O at 2.13 to 2.43 Å, where Bi had 4 O at 2.02 to 2.32 Å. At a charge of 0, with one unpaired electron and 82% of the atoms' spin on one Pb and three O, it has 4 O at 2.07 to 2.31 Å, where Bi had 4 O at 2.02 to 2.32 Å. At a charge of +1, it has 4 O at 2.03 to 2.16 Å, where Bi had 4 O at 2.02 to 2.32 Å, and lies 0.4 Å off the site.", "At a charge of +1, HSE06 leaves a force of 0.8 eV/Å, net of any in the perfect cell, on an atom, so that state might gain up to some tenths of an eV by relaxing. With self-interaction taken out, the study in r²SCAN traps a hole 1.04 eV from the valence-band top, at a charge of 0. Methods can differ by half an eV or more on such a carrier, even on one structure.", "The charge 0 is stable by only 0.10 eV, which is within this method's error, so it may not be stable at all. In the study in r²SCAN, the last hole at a charge of +1 is bound hardly more deeply, if at all, than one that traps itself in the perfect crystal, which gains 0.50 eV with its self-interaction avoided. So it may belong or pass to the host, and that charge may not be stable. In such a compound of Bi, HSE06's gap may be too wide as well as too narrow, and the levels' depths err with it.", "The remaining notes are on the crystal's structure and ground state.", "The crystal's relaxation moved far from the starting structure."]}, "run_times": {"this_property": ["Our DFT code, r²SCAN single point (14 atoms, 36 k-points): 8 s on 4 vCPUs (AMD EPYC 9R45).", "Our DFT code, r²SCAN single point (14 atoms, 144 k-points): 12 s on 16 vCPUs (AMD EPYC).", "Our DFT code, r²SCAN single point with band energies, 4 runs (14 atoms): from 13 s (100 k-points, bands at 4 k-points) to 29 s (36 k-points, bands at 90 k-points) on 4 vCPUs (Intel Xeon), summing to 86 s.", "Our DFT code, HSE06 single point with band energies (14 atoms, 25 k-points, bands at 6 k-points): 93 s on 16 vCPUs (AMD EPYC).", "Our DFT code, r²SCAN DFPT Γ-point phonons, permittivity and Born charges with their ground state (14 atoms, 36 k-points, further k-points of its own for the field's response): 1.7 min on 4 vCPUs (Intel Xeon 6975P-C).", "pydefect, finite-size charge corrections, 19 runs: 2 to 4 s each on 4 vCPUs (AMD EPYC), summing to 54 s.", "Its runs, timed or not, include those on the perfect crystal, and the semilocal search for the defect's structures."]}}